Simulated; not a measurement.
{"what": "The passage of one Na atom through monolayer 1H-WS₂ with one S vacancy in the upper face.", "series": ["Metals through monolayer 1H-WS₂ with one S vacancy in the upper face (the metal changes)", "Na through openings in monolayer 1H-WS₂ (the opening changes)", "Na through sheets with one chalcogen vacancy in the upper face (the sheet changes)"], "method": "Plane-wave PAW DFT in our DFT code, with a smooth cutoff about 330 eV, Gaussian smearing of 0.01 eV, a dipole correction and a search for lower electronic states at each minimum and top. Structures, and every value that names no other method, are from r²SCAN+rVV10 on Γ alone, at its own lattice constant. The values of HSE06+rVV10, rev-vdW-DF2, RPBE are single points at those structures, and not their own minima or saddles. HSE06's rVV10 has our DFT code's own fitted damping. RPBE has no dispersion. Each value under energies includes the change that r²SCAN+rVV10 gave on a Γ-centred 3×3 k-mesh. The periodic cell is neutral, with one guest, and the sheet free-standing, with no substrate, metal film or field. Energies are static, with no zero-point or thermal terms, and with collinear spin and no spin–orbit coupling.", "search": "The learned potential PET-MAD-S 1.6 proposed the structures: it dropped the atom on up to ten spots of each face (or of one, where they're alike) and put it at 16 random places in the sheet, all within 2.4 Å of the defect's middle, and relaxed 14 ways through, of which 2 had their minima relaxed in DFT. The minima and tops given here were then relaxed in r²SCAN+rVV10, with every atom free and the cell fixed, the tops by a climbing elastic band. The atom was also dropped into the widest channel in r²SCAN+rVV10 itself. The path is the lowest over all those hops, which may be joined through copies by symmetry. Hops that looked far lower than the highest weren't climbed. No path was tried on which the atom stays behind in place of one of the sheet's, so a lower route may exist.", "lab_check": "The barriers are unchecked, as we found no measured one for a metal's passage through a known opening. Against related measurements, mostly on supported sheets or bulk crystals, r²SCAN+rVV10 missed two of our marks. Taking a top under the free atom's energy plus 0.3 eV as passable, it gave 4 of 5 reported outcomes (3 of them inferred with DFT's help), but not the only one that was blocked, Au at bilayer silica. For K on graphene it gave a binding 46% (0.46 eV) stronger, and a height just over 7% lower, than those on graphite, against marks of 25% and 7%. It met our marks on 6 bond lengths in graphene's holes (1.2% off on average; 4 are EXAFS fits of N-doped carbon powders) and on adatoms' sites and magnetism (5 of 6 right, but not Co's site).", "known_errors": "The search can miss a lower path or minimum. A second one, with other random starts and twice the effort, moved 5 of 58 random cases' barriers by over 0.1 eV: one down by 0.4 eV (53%), and four up by 8 to 14%. Another learned potential led DFT to a barrier over 0.1 eV lower in 2 of 27 (by 4 to 5%), and to such a deeper minimum in 1 of 28 (by 7% of its binding). Cells about twice as large moved 10 barriers by 0.05 eV on average (1.5% of their mean, but 45% of the smallest), and their binding energies by up to 7%, though the cases that depend most on the k-mesh weren't among them. In 4 cases VASP, on the same structures, differed by up to 0.02 eV in the barrier (at most 8%) and up to 0.13 eV in the binding energy (29% of that one).", "definitions": "A minimum counts if the guest has pulled none of the sheet's atoms from its place and lies within 3.2 Å of the defect's axis, or else only where no other was found. A landing is the lowest such one that an atom dropped from that side relaxed into, which can lie within the sheet, or at which the proposed paths stopped at over 2.1 Å from the middle on that side, if the way from there has the same top. A barrier is the path's top over that landing, so it leaves out the energy to get away again afterwards. The binding energy is the free atom's and the empty sheet's, less that of the deepest minimum that counts, which needn't lie on the path. A height is over the sheet's middle plane, as that lies about the atom. The solid metal is bcc Na.", "empty_sheet": {"cell": "W27S53", "unstrained_lattice_constant_A": 3.17, "faces_are_alike": false, "widest_straight_channel_radius_to_the_nuclei_A": 1.76, "cell_moment_muB": {"r²SCAN+rVV10": 0.0, "HSE06+rVV10": 0.0, "rev-vdW-DF2": 0.0, "RPBE": 0.0}, "highest_filled_and_lowest_empty_level_from_the_upper_vacuum_eV": {"r²SCAN+rVV10": [-5.93, -4.42], "HSE06+rVV10": [-6.2, -4.24]}, "about": "This is the lowest form that was found from starts near the plain cut. One whose atoms have hopped to other sites could be lower.", "largest_move_as_the_opening_relaxed_A": 0.14}, "free_atom_moment_muB": {"r²SCAN+rVV10": 1.0, "HSE06+rVV10": 1.0, "rev-vdW-DF2": 1.0, "RPBE": 1.0}, "energies": {"barrier_from_above_eV": {"r²SCAN+rVV10": 8.64, "HSE06+rVV10": 8.63, "rev-vdW-DF2": 8.49, "RPBE": 8.76}, "barrier_from_below_eV": {"r²SCAN+rVV10": 8.28, "HSE06+rVV10": 8.23, "rev-vdW-DF2": 8.12, "RPBE": 8.36}, "binding_energy_eV": {"r²SCAN+rVV10": 2.19, "HSE06+rVV10": 2.21, "rev-vdW-DF2": 1.88, "RPBE": 1.63}, "top_over_the_free_atom_eV": {"r²SCAN+rVV10": 6.44, "HSE06+rVV10": 6.42, "rev-vdW-DF2": 6.61, "RPBE": 7.13}, "deepest_minimum_over_the_solid_metal_eV": {"r²SCAN+rVV10": -1.06}, "top_over_the_solid_metal_eV": {"r²SCAN+rVV10": 7.58}, "deepest_minimum_over_an_adatom_on_the_perfect_sheet_eV": {"r²SCAN+rVV10": -1.15, "HSE06+rVV10": -1.25, "rev-vdW-DF2": -1.13, "RPBE": -1.22}, "top_over_an_adatom_on_the_perfect_sheet_eV": {"r²SCAN+rVV10": 7.49, "HSE06+rVV10": 7.38, "rev-vdW-DF2": 7.37, "RPBE": 7.54}}, "agreement": {"barrier_from_above": "The 4 functionals span 0.27 eV (3% of r²SCAN+rVV10's value), and agree on the sign.", "binding_energy": "The 4 functionals span 0.58 eV (26% of r²SCAN+rVV10's value), and agree on the sign.", "top_over_the_free_atom": "The 4 functionals span 0.71 eV (11% of r²SCAN+rVV10's value), and agree on the sign."}, "rates": {"about": "log₁₀ of the passages a second of an atom at the upper landing, by Arrhenius's law with an assumed, and not calculated, attempt frequency of 10¹³ per second. It leaves out getting away on the far side, and the atom's leaving by easier ways.", "at_100_C": {"r²SCAN+rVV10": -103.7, "HSE06+rVV10": -103.6, "rev-vdW-DF2": -101.7, "RPBE": -105.3, "spread_in_decades": 3.6}, "at_400_C": {"r²SCAN+rVV10": -51.7, "HSE06+rVV10": -51.6, "rev-vdW-DF2": -50.6, "RPBE": -52.6, "spread_in_decades": 2.0}}, "landing_from_above": {"height_A": 2.79, "nearest_neighbours_A": {"S": [3.13, 3.14], "W": [3.29, 3.29, 3.34]}, "guest_hirshfeld_moment_muB": 0.01, "guest_bader_charge_e": 0.89, "largest_move_of_a_sheet_atom_A": 0.08, "cell_moment_muB": {"r²SCAN+rVV10": 1.0, "HSE06+rVV10": 1.0, "rev-vdW-DF2": 1.0, "RPBE": 1.0}, "highest_filled_and_lowest_empty_level_from_the_upper_vacuum_eV": {"r²SCAN+rVV10": [-4.48, -3.9], "HSE06+rVV10": [-4.77, -3.73]}}, "landing_from_below": {"height_A": -3.59, "nearest_neighbours_A": {"S": [2.73, 2.75, 2.77]}, "guest_hirshfeld_moment_muB": 0.0, "guest_bader_charge_e": 0.91, "largest_move_of_a_sheet_atom_A": 0.08, "cell_moment_muB": {"r²SCAN+rVV10": 1.0, "HSE06+rVV10": 1.0, "rev-vdW-DF2": 1.0, "RPBE": 1.0}, "highest_filled_and_lowest_empty_level_from_the_upper_vacuum_eV": {"r²SCAN+rVV10": [-4.84, -4.25], "HSE06+rVV10": [-5.15, -4.08]}}, "top_of_the_path": {"height_A": -0.57, "nearest_neighbours_A": {"S": [2.34, 2.69, 2.69], "W": [2.41, 2.75, 2.75, 3.36, 3.36]}, "guest_hirshfeld_moment_muB": 0.02, "guest_bader_charge_e": 0.75, "sheet_bonds_opened": ["S–W from 2.38 to 4.67 Å"], "sheet_bonds_made": ["S–W from 4.08 to 2.50 Å", "S–W from 4.02 to 2.53 Å"], "largest_move_of_a_sheet_atom_A": 1.61, "cell_moment_muB": {"r²SCAN+rVV10": 1.0, "HSE06+rVV10": 1.0, "rev-vdW-DF2": 1.0, "RPBE": 1.0}, "highest_filled_and_lowest_empty_level_from_the_upper_vacuum_eV": {"r²SCAN+rVV10": [-5.29, -4.86], "HSE06+rVV10": [-5.56, -4.75]}, "energy_of_bending_the_sheet_alone_eV": 7.0}, "path": {"about": "From above to below, in r²SCAN+rVV10, without the finer mesh. Energies count from the landing from above, and the images' include the smearing's entropy.", "steps": [{"minimum_eV": 0.0, "height_A": 2.79, "nearest_neighbours_A": {"S": [3.13, 3.14], "W": [3.29, 3.29, 3.34]}}, {"hop": "climbed", "top_eV": 8.55, "images_height_A": [2.79, 2.3, 1.76, 0.78, -0.57, -1.78, -2.81, -3.16, -3.59], "images_eV": [0.0, 1.29, 5.51, 7.25, 8.55, 7.65, 6.08, 2.32, 0.36], "images_cell_moment_muB": [1.0, 1.0, 1.0, 1.0, 1.0, 1.0, 1.0, 1.0, 1.0]}, {"minimum_eV": 0.36, "height_A": -3.59, "nearest_neighbours_A": {"S": [2.73, 2.75, 2.77]}}], "crosses_this_far_from_the_axis_A": 1.1, "higher_paths_tops_eV": [9.54]}, "structures": {"about": "Cartesian positions in Å, from r²SCAN+rVV10, of the guest and of 24 of the sheet's atoms about its way.", "cell": [[14.265, 8.236, 0.0], [-14.265, 8.236, 0.0], [0.0, 0.0, 17.0]], "empty": ["W 3.14 -1.81 -0.03", "W 1.51 0.87 -0.09", "S 3.07 0.00 1.52", "S 3.16 0.02 -1.60", "W 4.73 0.92 0.00", "W -1.51 0.87 -0.09", "S 0.00 0.00 -1.70", "W -3.16 3.64 0.00", "S -1.54 2.66 1.52", "S -1.60 2.73 -1.60", "W 0.00 3.63 -0.03", "S 1.54 2.66 1.52", "S 1.60 2.73 -1.60", "W 3.16 3.64 0.00", "S 4.74 2.74 1.58", "W -3.14 -1.81 -0.03", "S -1.54 -2.66 1.52", "S -1.56 -2.75 -1.60", "W 1.57 -4.56 0.00", "W 0.00 -1.75 -0.09", "S 1.54 -2.66 1.52", "S 1.56 -2.75 -1.60", "S -3.07 0.00 1.52", "S -3.16 0.02 -1.60"], "landing_from_above": ["Na 0.01 0.17 2.68", "W 3.16 -1.81 -0.04", "W 1.59 0.86 -0.13", "S 3.10 -0.01 1.53", "S 3.21 0.00 -1.63", "W 4.75 0.91 -0.01", "W -1.58 0.85 -0.12", "S 0.00 0.02 -1.70", "W -3.16 3.64 0.00", "S -1.55 2.64 1.51", "S -1.59 2.75 -1.61", "W 0.00 3.62 -0.03", "S 1.55 2.64 1.51", "S 1.59 2.75 -1.61", "W 3.16 3.64 0.00", "S 4.75 2.73 1.57", "W -3.16 -1.81 -0.04", "S -1.55 -2.64 1.53", "S -1.57 -2.74 -1.59", "W 1.57 -4.55 0.02", "W 0.00 -1.72 -0.07", "S 1.55 -2.64 1.53", "S 1.56 -2.74 -1.59", "S -3.10 -0.01 1.53", "S -3.21 0.00 -1.63"], "landing_from_below": ["Na 1.62 0.95 -3.67", "W 3.16 -1.82 -0.04", "W 1.58 0.85 -0.12", "S 3.10 -0.01 1.52", "S 3.22 -0.01 -1.62", "W 4.75 0.92 -0.01", "W -1.58 0.85 -0.11", "S -0.02 0.01 -1.69", "W -3.17 3.64 -0.01", "S -1.55 2.64 1.51", "S -1.60 2.75 -1.61", "W -0.01 3.62 -0.03", "S 1.55 2.64 1.50", "S 1.59 2.77 -1.60", "W 3.17 3.65 -0.01", "S 4.74 2.73 1.56", "W -3.16 -1.81 -0.04", "S -1.55 -2.64 1.54", "S -1.56 -2.74 -1.59", "W 1.57 -4.55 0.01", "W -0.01 -1.72 -0.06", "S 1.54 -2.64 1.53", "S 1.56 -2.74 -1.59", "S -3.09 -0.01 1.53", "S -3.20 0.01 -1.62"], "top_of_the_path": ["Na 0.93 0.54 -0.68", "W 3.20 -1.85 -0.02", "W 2.90 1.67 0.13", "S 3.35 -0.10 1.65", "S 3.42 -0.02 -1.53", "W 5.14 0.65 0.10", "W -1.79 0.68 -0.36", "S -0.61 -0.35 -2.19", "W -3.12 3.57 -0.04", "S -1.50 2.43 1.37", "S -1.55 2.71 -1.66", "W 0.00 3.70 -0.02", "S 1.59 2.95 1.65", "S 1.69 2.97 -1.53", "W 3.13 4.12 0.10", "S 4.65 2.68 1.61", "W -3.31 -1.91 -0.15", "S -1.68 -2.68 1.41", "S -1.82 -2.96 -1.76", "W 1.54 -4.48 -0.04", "W -0.31 -1.90 -0.36", "S 1.35 -2.52 1.37", "S 1.57 -2.70 -1.66", "S -3.16 -0.11 1.41", "S -3.47 -0.10 -1.76"]}, "run_times": ["relaxation with r²SCAN+rVV10 in our DFT code (3 atoms): 5 s on 8 vCPUs (AMD EPYC).", "starting structures, relaxed by the learned potential PET-MAD-S 1.6 (80 atoms): 53 s on 4 vCPUs (AMD EPYC).", "r²SCAN+rVV10 relaxations in our DFT code, with searches for lower electronic states, 22 runs (80 to 81 atoms): 63 to 193 s each on 16 vCPUs (AMD EPYC).", "a search for resting places and paths, by the learned potential PET-MAD-S 1.6 (81 atoms): 1,539 s on 8 vCPUs (AMD EPYC).", "r²SCAN+rVV10 climbing elastic band in our DFT code, with a search for lower electronic states at its top, 2 runs (81 atoms): 1,016 to 1,321 s each on 16 vCPUs (AMD EPYC).", "single points in our DFT code, with searches for lower electronic states, by r²SCAN+rVV10, rev-vdW-DF2, RPBE, 5 runs (1 to 81 atoms): 23 to 843 s each on 16 vCPUs (AMD EPYC).", "HSE06+rVV10 single point in our DFT code, started from r²SCAN+rVV10's, with searches for lower electronic states, 5 runs (1 to 81 atoms): 13 to 51 s each on one H200.", "single points in our DFT code, with searches for lower electronic states, by r²SCAN+rVV10 (80 atoms): 242 s on 16 vCPUs (AMD EPYC).", "r²SCAN+rVV10 relaxation of the solid metal in our DFT code (1 atoms): 6 s on 8 vCPUs (AMD EPYC)."]}